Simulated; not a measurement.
{"formula": "Ga2GeO5", "space_group": "Pnnm", "property": "surface energy and band edges", "of": {"face": "(1 1 0)", "termination": "2 O, with half a plane of Ga2Ge2O2 at 0.85 Å and O at 1.99 Å beneath it as cut"}, "method": {"name": "r²SCAN on a slab, with HSE06 for the band edges that are marked so", "program": "dft", "known_error": "In our tests on ten faces, ionisation energies were on average 0.4 eV off in HSE06 and 0.8 in r²SCAN, and up to 1.1 and 1.7 too low (MgO), and seven faces' affinities 0.3 and 0.4 eV off on average, and up to 0.9 and 1.2; the surface energy is untested."}, "notes": ["The band edges are the crystal's own, and leave out the face's states in the gap.", "The cut isn't flat, but goes round some atoms.", "The cut breaks 11.8 Ga–O (1.91 to 2.14 Å) bonds per nm², for the two new faces together.", "The slab is bare and stoichiometric. A learned potential (PET-OMat) chose its cut and starting positions, from which r²SCAN relaxed it, with its middle held. A reconstruction may have been missed.", "The remaining notes are on the crystal's structure and ground state.", "The gap in r²SCAN is typically 20 to 30% too narrow, by our tests."], "values": {"surface_energy_J_per_m2": 0.69, "ionisation_energy_eV": 9.32, "electron_affinity_eV": 6.04, "ionisation_energy_hse06_eV": 10.22, "electron_affinity_hse06_eV": 5.75, "gap_at_face_eV": 1.82, "filled_surface_states_above_valence_top_eV": 1.47, "tensile_surface_stress_averaged_over_directions_N_per_m": 1.4, "outer_atoms_move_out_from_slab_middle_A": {"O": -0.09}}, "structure": {"cell": {"a": 8.12, "b": 8.286, "c": 5.842}, "sites": [["Ga", "4e", 0, 0, 0.2437], ["Ga", "4g", 0.1304, 0.3601, 0], ["Ge", "4g", 0.2464, 0.7511, 0], ["O", "4g", 0.0741, 0.1367, 0], ["O", "4g", 0.1003, 0.5983, 0], ["O", "4g", 0.4309, 0.638, 0], ["O", "8h", 0.2289, 0.8732, 0.2439]], "relaxed_in": "r²SCAN", "starting_structure": "a calculated one from the Materials Cloud three-dimensional crystals database, as copied in the data set Massive Atomic Diversity", "slab": {"atoms": 96, "thickness_A": 17.4, "surface_cell": {"a": 5.84, "b": 11.6, "gamma": 90.0}}}, "ground_state": {"method": "r²SCAN", "program": "dft", "energy_above_hull_meV_per_atom": 14, "magnetic_order": "none"}, "run_times": {"this_property": ["The learned potential PET-OMat, first guess at the structure, which DFT may not use (32 atoms): 9 s on 4 vCPUs (Intel Xeon).", "The learned potential PET-OMat, screening and relaxations of candidate slabs, 3 runs (at most 128 atoms): from 1.9 min (1 face) to 10 min (12 faces) on 16 vCPUs (Intel Xeon), summing to 15 min.", "r²SCAN relaxation in a fixed cell, 6 runs (cell with vacuum): from 1.8 min (64 atoms, 6 k-points, 6 steps) to 12 min (160 atoms, 4 k-points, 4 steps) on 16 vCPUs, summing to 53 min.", "r²SCAN single point, 9 runs (cell with vacuum): from 22 s (64 atoms, 6 k-points) to 3.5 min (160 atoms, 6 k-points) on 16 vCPUs (AMD EPYC), summing to 13 min.", "r²SCAN single point, 3 runs (32 atoms): from 16 s (36 k-points) to 17 s (40 k-points) on 4 vCPUs (AMD EPYC), summing to 49 s.", "r²SCAN single point with band energies, 3 runs (cell with vacuum): from 8.2 min (96 atoms, 8 k-points, bands at 18 k-points) to 59 min (160 atoms, 6 k-points, bands at 14 k-points) on 16 vCPUs, summing to 2.0 h.", "r²SCAN single point with band energies (32 atoms, 16 k-points, bands at 1 k-point): 15 s on 4 vCPUs (AMD EPYC).", "HSE06 single point, 2 runs: 59 s (32 atoms, 16 k-points) and 1.8 h (64 atoms, 6 k-points, cell with vacuum) on 16 vCPUs (AMD EPYC).", "HSE06 single point, 2 runs (96 atoms, 4 k-points, cell with vacuum): 98 min to 2.1 h each on 32 vCPUs (AMD EPYC).", "Together these used 203 vCPU-hours.", "These runs were for 3 cuts of its faces together."]}}